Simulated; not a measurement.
{"formula": "BaCuIrO5", "space_group": "P-1", "property": "relaxed structure and formation energy", "method": {"name": "r²SCAN", "program": "Our DFT code, and our DFT code for spin–orbit coupling, in r²SCAN's locally collinear form", "known_error": "On oxides and halides in our tests, it missed measured formation enthalpies by 0.07 eV per atom and volumes by 1% on average. Its competing phases and elements may have used one too. Put on one zero, their energies agreed within 0.13 meV per atom in nine of ten, but about one magnetic run in fifty ended in another state."}, "notes": ["A learned potential took the relaxation's first steps, and DFT finished it. No distortion of lower symmetry was looked for, except any that an order of spins or orbitals brings, so the crystal may be unstable against one.", "The values with spin–orbit coupling rest on a further run, with no atom moved and the spins started along c. All the others leave it out. In our tests on six compounds, our DFT code and VASP differed by 0.01 eV per atom on average in the coupling's effect on the formation energy.", "The hull is built from a list of measured and predicted phases of these elements, in the same method. Most of those were relaxed by a learned potential and then loosely by DFT, which in a few left the potential's cell as it was.", "In our tests the cohesive energies of 22 transition metals missed by 0.4 eV per atom on average, and a compound carries its elements' errors in proportion.", "The states at the Fermi level are averaged over about 0.1 eV.", "A label such as Ir1 counts that element's sites, in the structure's order.", "The formation energy is relative to bcc Ba, fcc Cu, fcc Ir and O₂ molecules.", "Our list of phases has no other structure of this formula, so none was compared.", "r²SCAN binds monovalent Cu in oxides too weakly against divalent Cu and the metal, by about 0.1 eV for each Cu atom in our test against measurement. So it makes Cu₂O unstable against CuO and Cu, though the real one is stable.", "Without a U, r²SCAN can turn an insulating oxide or halide with moments into a metal.", "The magnetic orders were compared without spin–orbit coupling, which is strong on Ir, and can change which is lowest.", "r²SCAN can give a metal moments that are too large, or that the real one lacks, and can choose the wrong order."], "caution": "Some of these results are doubtful; see the notes after them.", "structure": {"cell": {"a": 5.619, "b": 6.037, "c": 7.239, "alpha": 110.92, "beta": 96.46, "gamma": 109.18}, "sites": [["Ba", "2i", 0.3612, 0.6935, 0.1744], ["Cu", "2i", 0.2666, 0.6449, 0.6576], ["Ir", "1a", 0, 0, 0], ["Ir", "1b", 0, 0, 0.5], ["O", "2i", 0.0375, 0.1548, 0.7982], ["O", "2i", 0.0638, 0.6973, 0.8457], ["O", "2i", 0.2595, 0.8713, 0.5445], ["O", "2i", 0.2666, 0.3181, 0.5518], ["O", "2i", 0.3617, 0.1866, 0.1145]], "relaxed_in": "r²SCAN", "before_relaxation": {"source": "a calculated one from the Alexandria database", "space_group": "C2/c", "cell": {"a": 6.971, "b": 9.676, "c": 7.392, "beta": 112.73}, "sites": [["Ba", "4e", 0, 0.3381, 0.25], ["Cu", "4e", 0, 0.6941, 0.25], ["Ir", "4a", 0, 0, 0], ["O", "4e", 0, 0.0641, 0.25], ["O", "8f", 0.0924, 0.186, 0.5962], ["O", "8f", 0.2139, 0.4373, 0.9178]]}}, "values": {"formation_energy_eV_per_atom": -1.369, "energy_above_hull_meV_per_atom": 70, "cohesive_energy_eV_per_atom": 4.78, "band_gap_eV": 0.0, "states_at_fermi_level_per_eV_per_atom": 0.28, "unenhanced_sommerfeld_coefficient_mJ_per_K2_per_mol_of_atoms": 0.67, "density_g_per_cm3": 7.51, "volume_Å3_per_atom": 13.07, "magnetic_order": "ferrimagnetic", "kind_of_order_is_decided_in_this_method": null, "net_moment_μB_per_formula_unit": 0.41, "formation_energy_with_spin_orbit_eV_per_atom": -1.382, "band_gap_with_spin_orbit_eV": 0.0, "states_at_fermi_level_with_spin_orbit_per_eV_per_atom": 0.34, "dimensions_of_bonding": 3, "is_polar": false, "nearest_neighbours_Å": {"Cu–O": 1.84, "Ir–O": 1.88, "Ba–O": 2.67}, "neighbours": {"Ba": "11 O at 2.67 to 3.16 Å", "Cu": "4 O (2 at 1.84, 1 at 1.88 and 1 at 2.18 Å) [CuO₄, with angles of 94 to 133°]", "Ir1 and Ir2": "6 O at 1.88 to 1.99 Å [IrO₆ octahedron, angles 83 to 97°]", "O1": "2 Ir at 1.98 and 1.99 Å (132° apart) and 3 Ba (1 at 2.69 and 2 at 3.16 Å)", "O2 and O3": "1 Cu at 1.84 to 1.88 Å, 1 Ir at 1.91 to 1.94 Å (Cu–O–Ir 131°) and 2 Ba at 2.67 to 2.76 Å", "O4": "1 Cu at 1.84 Å, 1 Ir at 1.88 Å (Cu–O–Ir 129°) and 1 Ba at 2.75 Å", "O5": "1 Ir at 1.88 Å, 1 Cu at 2.18 Å (Ir–O–Cu 157°) and 3 Ba (1 at 2.90, 1 at 2.94 and 1 at 3.16 Å)"}, "shortest_distances_of_other_pairs_Å": {"Cu–Cu": 3.07, "Cu–Ir": 3.36, "Ba–Cu": 3.5, "Ba–Ir": 3.53, "Ir–Ir": 3.62, "Ba–Ba": 3.65}, "lowest_mixture_of_other_formulas": [{"formula": "Ba4Ir6O19", "space_group": "I23", "share_of_atoms": 0.494, "formation_energy_eV_per_atom": -1.574, "structure_is_by_analogy": true}, {"formula": "BaCu2O4", "space_group": "Cmmm", "share_of_atoms": 0.398, "formation_energy_eV_per_atom": -1.446, "structure_is_from": "our own calculations"}, {"formula": "CuIr2O6", "space_group": "P4_2/mnm", "share_of_atoms": 0.102, "formation_energy_eV_per_atom": -0.84, "structure_is_by_analogy": true}, {"formula": "O2", "space_group": "C2/m", "share_of_atoms": 0.006, "formation_energy_eV_per_atom": -0.028, "structure_is_from": "the Materials Project"}], "energy_above_that_mixture_meV_per_atom": 70}, "notes_on_the_results": {"notes": ["The crystal's relaxation moved far from the starting structure.", "The crystal's relaxation began in space group C2/c with 16 atoms in the primitive cell, and didn't keep that symmetry.", "Through its 11 O, Ba shares faces with 2 Ba and 3 Ir, edges with 2 Ba, 3 Cu and 2 Ir, and corners with 4 Ba, 2 Cu and 1 Ir. Through its 4 O, Cu shares edges with 3 Ba, and corners with 2 Ba and 4 Ir. Through its 6 O, Ir1 shares faces with 4 Ba, edges with 2 Ba, and corners with 4 Cu and 2 Ir (Ir–O–Ir 132°). Through its 6 O, Ir2 shares faces with 2 Ba, edges with 2 Ba, and corners with 2 Ba, 4 Cu and 2 Ir (Ir–O–Ir 132°).", "It has no gap, as the valence and conduction bands overlap, by at least 0.56 eV.", "With spin–orbit coupling it has no gap, as the valence and conduction bands, of both spins together, overlap by at least 0.23 eV. Without it there is none, as they overlap by at least 0.35 eV. The two overlaps come from different k-points, so a change in them needn't all be the coupling's.", "With the coupling, single spins ended up to 85° from their starting order and axis, so its changes include that.", "With spin–orbit coupling, Ir's spin density can point many ways within each atom, and r²SCAN has no unique form for that. The run with it takes the locally collinear form, which follows the spin's direction at each point. The gap and Ir's spin can depend strongly on that choice, and on the code. The projected form, which is our DFT code's default and takes only the spin along one axis, tends to give narrower gaps, and the multicollinear form wider ones. None is known to be the most accurate. We haven't tested this form's energies or densities of states against another code."]}, "run_times": {"relaxation_and_ground_state": ["The learned potential PET-MAD, first guess at the structure, which DFT may not use (16 atoms): 11 s on 4 vCPUs (AMD EPYC).", "Our DFT code, r²SCAN single point, 2 runs (16 atoms): 11 s (120 k-points, light settings) and 18 s (48 k-points, spin-polarised) on 4 vCPUs (AMD EPYC).", "Our DFT code, r²SCAN single point, 27 runs (spin-polarised): from 8 s (16 atoms, 120 k-points, light settings) to 92 s (32 atoms, 256 k-points) on 16 vCPUs (AMD EPYC), summing to 14 min.", "Our DFT code, r²SCAN relaxation, 12 runs (spin-polarised): from 26 s (16 atoms, 210 k-points, 2 steps) to 2.1 min (16 atoms, 180 k-points, 15 steps) on 16 vCPUs (AMD EPYC), summing to 14 min.", "Our DFT code, r²SCAN single point, 5 runs (spin-polarised): from 33 s (32 atoms, 72 k-points, light settings) to 2.9 min (16 atoms, 120 k-points, light settings) on 16 vCPUs (AMD EPYC), summing to 8.9 min.", "Our DFT code, r²SCAN single point with band energies, 3 runs (16 atoms, 512 k-points, spin-polarised): from 57 s (bands at 15 k-points) to 1.9 min (bands at 562 k-points) on 16 vCPUs (AMD EPYC), summing to 4.0 min.", "Our DFT code, r²SCAN single point with band energies (16 atoms, 100 k-points, bands at 20 k-points, with the density of states on a finer mesh, spin-polarised): 5.0 min on 4 vCPUs (Intel Xeon).", "Our DFT code, r²SCAN+SOC single point with band energies (16 atoms, 100 k-points, bands at 20 k-points, with a search for the band edges over many further k-points, with the density of states on a finer mesh): 16 min on 16 vCPUs (Intel Xeon).", "Together these used 16 vCPU-hours."]}}